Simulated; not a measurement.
{"formula": "Ba2Zn3GaGe4", "space_group": "P-4m2", "property": "relaxed structure and formation energy", "method": {"name": "r²SCAN", "program": "dft", "known_error": "On alloys and other crystals with few anions or none in our tests, it missed measured formation enthalpies by 0.05 eV per atom and volumes by 1.5% on average. Its competing phases and elements may have used any of our builds. Put on one zero, their energies agreed within 0.13 meV per atom in nine of ten, but about one magnetic run in fifty ended in another state."}, "notes": ["A learned potential took the relaxation's first steps, and DFT finished it. No distortion of lower symmetry was looked for, except any that an order of spins or orbitals brings, so the crystal may be unstable against one.", "The hull is built from a list of measured and predicted phases of these elements, in the same method. Most of those were relaxed by a learned potential and then loosely by DFT, which in a few left the potential's cell as it was.", "The states at the Fermi level are averaged over about 0.1 eV.", "A label such as Zn1 counts that element's sites, in the structure's order.", "The formation energy is relative to bcc Ba, hcp Zn, α-Ga and diamond Ge.", "Our list of phases has no other structure of this formula, so none was compared."], "values": {"formation_energy_eV_per_atom": -0.437, "energy_above_hull_meV_per_atom": 20, "cohesive_energy_eV_per_atom": 3.12, "band_gap_eV": 0.0, "states_at_fermi_level_per_eV_per_atom": 0.18, "unenhanced_sommerfeld_coefficient_mJ_per_K2_per_mol_of_atoms": 0.42, "density_g_per_cm3": 6.31, "volume_Å3_per_atom": 21.86, "magnetic_order": "none", "dimensions_of_bonding": 3, "is_polar": false, "nearest_neighbours_Å": {"Zn–Ge": 2.58, "Ga–Ge": 2.66, "Ba–Ge": 3.46}, "neighbours": {"Ba": "8 Ge (4 at 3.46 and 4 at 3.48 Å), 6 Zn (4 at 3.47 and 2 at 3.49 Å) and 2 Ga at 3.49 Å [1 more Ge at 4.03 Å]", "Zn1": "4 Ge at 2.66 Å, 4 Ga at 3.21 Å and 4 Ba at 3.49 Å", "Zn2": "5 Ge (1 at 2.58 and 4 at 2.63 Å) and 4 Ba at 3.47 Å", "Ga": "4 Ge at 2.66 Å, 4 Zn at 3.21 Å and 4 Ba at 3.49 Å", "Ge1 and Ge2": "4 Zn at 2.63 Å, 4 Ge at 3.21 Å and 4 Ba at 3.48 Å", "Ge3": "3 Zn (1 at 2.58 and 2 at 2.66 Å), 2 Ga at 2.66 Å and 4 Ba at 3.46 Å [1 more Ba at 4.03 Å]"}, "lowest_mixture_of_other_formulas": [{"formula": "BaZn2Ge2", "space_group": "I4/mmm", "share_of_atoms": 0.75, "formation_energy_eV_per_atom": -0.446, "structure_is_from": "the Materials Project"}, {"formula": "BaGa2Ge2", "space_group": "Pnma", "share_of_atoms": 0.25, "formation_energy_eV_per_atom": -0.49, "structure_is_by_analogy": true}], "energy_above_that_mixture_meV_per_atom": 20}, "structure": {"cell": {"a": 4.547, "c": 10.573}, "sites": [["Ba", "2g", 0, 0.5, 0.2508], ["Zn", "1a", 0, 0, 0], ["Zn", "2g", 0, 0.5, 0.6251], ["Ga", "1b", 0.5, 0.5, 0], ["Ge", "1c", 0.5, 0.5, 0.5], ["Ge", "1d", 0, 0, 0.5], ["Ge", "2g", 0, 0.5, 0.8696]], "relaxed_in": "r²SCAN", "before_relaxation": {"source": "a calculated one from the Alexandria database", "space_group": "P-4m2", "cell": {"a": 4.582, "c": 10.756}, "sites": [["Ba", "2g", 0, 0.5, 0.2503], ["Zn", "1a", 0, 0, 0], ["Zn", "2g", 0, 0.5, 0.6268], ["Ga", "1b", 0.5, 0.5, 0], ["Ge", "1c", 0.5, 0.5, 0.5], ["Ge", "1d", 0, 0, 0.5], ["Ge", "2g", 0, 0.5, 0.8694]]}}, "notes_on_the_results": {"notes": ["No lower state came from starting with parallel or opposed spins."]}, "run_times": {"relaxation_and_ground_state": ["The learned potential PET-MAD, first guess at the structure, which DFT may not use (10 atoms): 14 s on 4 vCPUs (AMD EPYC).", "r²SCAN single point, 8 runs: from 13 s (10 atoms, 144 k-points, light settings) to 33 s (20 atoms, 72 k-points, spin-polarised, light settings) on 4 vCPUs, summing to 2.8 min.", "r²SCAN single point, 2 runs (20 atoms, 72 k-points, spin-polarised, light settings): 14 to 18 s each on 16 vCPUs (AMD EPYC).", "r²SCAN relaxation, 2 runs (10 atoms): 13 s (192 k-points, 5 steps) and 16 s (384 k-points, 4 steps) on 16 vCPUs (AMD EPYC).", "r²SCAN single point with band energies (10 atoms, 196 k-points, bands at 121 k-points): 14 s on 16 vCPUs (AMD EPYC).", "Together these used 32 vCPU-minutes."]}}